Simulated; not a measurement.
{"formula": "BiIn2Te4", "space_group": "I4/m", "property": "Bader charges", "method": {"name": "r²SCAN+rVV10, with Bader's analysis of the density", "program": "our DFT code", "known_error": "In our tests on over 100 crystals, our DFT code's and VASP's mean charges of an element differed by 0.01 e in the median, and by about 0.3 e at most, in perchlorates, where our DFT code's match a calculation with all the electrons."}, "notes": ["A Bader charge is not an oxidation state: in a salt it's usually smaller, and in an alloy it also counts how the atoms share the space.", "Our own script averages the atoms' charges, and gives any maximum of the density on a bond between two like atoms of a non-metal or metalloid to those atoms.", "The values leave out spin–orbit coupling.", "The remaining notes are on the crystal's structure and ground state.", "The ground state's two gaps alone don't show whether spin–orbit coupling has inverted the bands.", "Without spin–orbit coupling, the gap in r²SCAN+rVV10 of a compound of Pb, Bi or Po can be far wider than the real one, as it is in PbTe and Bi₂Te₃.", "With spin–orbit coupling a gap in r²SCAN+rVV10 is usually too narrow, unless the bands are inverted, so it needn't be nearer the real one than the gap without.", "r²SCAN+rVV10 can choose the wrong magnetic order, or give one to a crystal that really has none."], "caution": "The crystal's structure or ground state is in some doubt; see the notes after the results.", "values": {"mean_charges_e": {"Bi": 0.63, "In": 0.82, "Te": -0.57}, "mean_basin_volumes_Å3": {"Bi": 37.7, "In": 22.1, "Te": 42.1}}, "structure": {"cell": {"a": 8.307, "c": 7.254}, "sites": [["Bi", "2a", 0, 0, 0], ["In", "4d", 0, 0.5, 0.25], ["Te", "8h", 0.1948, 0.327, 0]], "relaxed_in": "r²SCAN+rVV10", "starting_structure": "a calculated one from the Alexandria database"}, "ground_state": {"method": "r²SCAN+rVV10", "program": "our DFT code", "energy_above_hull_meV_per_atom": 78, "magnetic_order": "antiferromagnetic"}, "notes_on_the_results": {"notes": ["The remaining notes are on the crystal's structure and ground state.", "The crystal lies 78 meV per atom above another structure of this formula, one built by analogy with a form of BiGa₂Se₄, in space group P4/nnc.", "A non-collinear magnetic order, of which none was calculated, is likely to be lower."]}, "run_times": {"this_property": ["Our DFT code, r²SCAN+rVV10 single point with Bader charges (14 atoms, 108 k-points, spin-polarised): 59 s on 16 vCPUs (AMD EPYC)."]}}